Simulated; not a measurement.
{"formula": "Pu2BrCl5", "space_group": "Pm", "property": "refractive index and optical absorption", "method": {"name": "r²SCAN+rVV10 by independent particles, moved to HSE06's gap, without excitons, local fields, phonons or spin–orbit coupling", "program": "dft", "known_error": "We have no test on magnets, and in our tests on 54 other crystals with direct gaps over 1.2 eV, it missed the refractive index measured below the gap by 3% on average."}, "notes": ["Spin–orbit coupling, which is left out, splits a partly filled f shell, and may change the gap and this spectrum markedly.", "The onsets share the error of HSE06's gap. We have no test on such magnets, and in our tests on four magnetic dioxides of actinides HSE06 missed the measured gap by 0.3 eV on average.", "The remaining notes are on the crystal's structure and ground state.", "A partly filled 5f shell has several states in r²SCAN, and a calculation can end in one that is up to 0.1 eV per atom above the lowest, with another gap and another ranking of the magnetic orders.", "r²SCAN puts the filled 5f levels of plutonium too high and the empty ones too low, so the real gap may be much wider than r²SCAN's, as it was by 1.5 to 2 eV in our tests of three dioxides.", "With spin–orbit coupling a gap in r²SCAN+rVV10 is usually too narrow, so it needn't be nearer the real one than the gap without.", "r²SCAN+rVV10 can choose the wrong magnetic order, or give one to a crystal that really has none."], "caution": "Some of these results are doubtful; see the notes after them.", "values": {"refractive_index_at_long_wavelengths": 1.92, "electronic_permittivity": 3.69, "refractive_index_at_589_nm": 1.96, "refractive_index_at_589_nm_by_polarisation": {"at 8° from a": 1.94, "nearly perpendicular to the ab plane": 1.95, "nearly perpendicular to the ac plane": 1.98}, "birefringence_at_long_wavelengths": 0.041, "birefringence_at_589_nm": 0.043, "abbe_number": 34, "onset_of_direct_absorption_at_1_per_μm_eV": 3.32, "onset_above_band_gap_eV": 0.02, "onset_of_direct_absorption_at_10_per_μm_eV": 5.17, "direct_absorption_at_589_nm_per_μm": 0, "efficiency_of_an_ideal_solar_cell_0.5_μm_thick_by_direct_absorption_percent": 1.7}, "structure": {"cell": {"a": 7.256, "b": 4.292, "c": 7.446, "beta": 118.36}, "sites": [["Pu", "1a", 0, 0, 0], ["Pu", "1b", 0.3357, 0.5, 0.6668], ["Br", "1a", 0.3945, 0, 0.4139], ["Cl", "1a", 0.0544, 0, 0.6372], ["Cl", "1a", 0.5775, 0, 0.9413], ["Cl", "1b", 0.2767, 0.5, 0.0223], ["Cl", "1b", 0.7632, 0.5, 0.7372], ["Cl", "1b", 0.9742, 0.5, 0.2543]], "relaxed_in": "r²SCAN+rVV10", "starting_structure": "a calculated one from the Open Quantum Materials Database"}, "ground_state": {"method": "r²SCAN+rVV10", "program": "dft", "energy_above_hull_meV_per_atom": 4, "magnetic_order": "antiferromagnetic"}, "notes_on_the_results": {"notes": ["Every transition is moved up by 2.47 eV, which makes the least direct gap 3.32 eV, as in HSE06. The band gap in HSE06 is 3.30 eV, and without phonons nothing is absorbed between the two.", "The transition across r²SCAN+rVV10's least direct gap is forbidden or nearly so: its Kane energy 2|p|²/m is under 0.01 eV. No transition at that point up to 3.0 eV higher has a mean Kane energy of 1 eV.", "The polarisations' onsets lie close together: their spread, from where one reaches 1 per μm to where all do, is 0.02 eV.", "Up to 10 eV, the mean ε₂, smoothed by 0.1 eV, has peaks of 0.40 at 3.5 eV and 0.88 at 5.3 eV.", "The shift exceeds the gap that it corrects, so the strength of the absorption near the edge is uncertain. Where that absorption is strong, the index is uncertain too, even at long wavelengths. In a magnet one shift for all transitions is crude, and those within an ion's own shell, which colour many such crystals, are missing. With Pu, spin–orbit coupling could lower the edge by anything from almost nothing to about 1.2 eV, and no value from this spectrum is corrected for that. If p, d or f levels of Pu form a band edge, spin–orbit coupling mixes them, which can brighten a weak or forbidden transition, though not one that parity forbids. r²SCAN+rVV10 misplaces the f levels of Pu, so the transitions from or to them are unreliable.", "The remaining notes are on the crystal's structure and ground state.", "The ground state's moments on plutonium are the spins alone, without the orbital moments that spin–orbit coupling brings. The real moments on plutonium, and their order, may be quite different, or they may vanish."]}, "run_times": {"this_property": ["HSE06 single point with band energies, 2 runs (16 atoms, 3×3×3 k-mesh, bands at 8 k-points, spin-polarised): 11 to 13 min each on 16 vCPUs (AMD EPYC).", "PBEsol+U single point, 2 runs (16 atoms, 8 k-points, spin-polarised): 33 s to 1.7 min each on 4 vCPUs (Intel Xeon).", "PBEsol+U search for the lowest filling of the orbitals (16 atoms, 8 k-points, spin-polarised, light settings): 3.3 min on 4 vCPUs (Intel Xeon).", "r²SCAN+rVV10 single point with independent-particle optics, 2 runs (16 atoms, 48 k-points, spin-polarised): 8.8 min (1 k-point for the optics, 73 empty bands) and 59 min (122 empty bands, k·p interpolation between the k-points) on 16 vCPUs (Intel Xeon).", "Together these used 25 vCPU-hours."]}}